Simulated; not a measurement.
{"formula": "Sb8Se9S3", "space_group": "P-1", "property": "vacancy", "of": {"defect": "S vacancy", "site": ["S", "2i", 0.3996, 0.382, 0.0477], "charge": 0}, "method": {"name": "r²SCAN+rVV10 supercell, relaxed in a fixed cell", "program": "dft", "known_error": "In 25 pure metals the vacancy's energy was 0.3 eV from the measured one on average and up to 1.1 eV off, and five vacancies other than O's in compounds with a gap were 0.2 to 1.1 eV too low; no alloy or metallic compound was checked, and of magnetic compounds only two oxides, whose O vacancies were 0.3 and 0.9 eV too high."}, "notes": ["It is in a supercell of 80 atoms that repeats every 12.6 Å.", "In the compound the chemical potential of S is at most its element's, and wherever it is lower, the vacancy costs less by as much.", "Only the neutral defect was calculated, though in a crystal with a gap a charged one may cost less.", "An element's sites are numbered in the order in which the structure lists them.", "The values leave out spin–orbit coupling.", "The remaining notes are on the crystal's structure and ground state.", "Without spin–orbit coupling, a narrow gap in r²SCAN+rVV10 of a compound of Sb, Te, Hg or Tl can be too wide as well as too narrow."], "structure": {"cell": {"a": 7.898, "b": 11.54, "c": 12.559, "alpha": 90.37, "beta": 108.2, "gamma": 90.02}, "sites": [["Sb", "2i", 0.0493, 0.0288, 0.3581], ["Sb", "2i", 0.1053, 0.171, 0.9699], ["Sb", "2i", 0.1381, 0.6721, 0.5292], ["Sb", "2i", 0.1985, 0.5413, 0.1464], ["Sb", "2i", 0.3139, 0.4683, 0.8601], ["Sb", "2i", 0.3562, 0.3255, 0.4668], ["Sb", "2i", 0.3852, 0.8298, 0.0282], ["Sb", "2i", 0.4452, 0.9642, 0.6465], ["Se", "2i", 0.0241, 0.306, 0.7915], ["Se", "2i", 0.0596, 0.4459, 0.3689], ["Se", "2i", 0.098, 0.6306, 0.9469], ["Se", "2i", 0.2277, 0.8086, 0.7103], ["Se", "2i", 0.2669, 0.1867, 0.2876], ["Se", "2i", 0.3109, 0.0521, 0.8715], ["Se", "2i", 0.3503, 0.8682, 0.4486], ["Se", "2i", 0.4382, 0.5566, 0.6272], ["Se", "2i", 0.4806, 0.6962, 0.2111], ["S", "2i", 0.1478, 0.1194, 0.5452], ["S", "2i", 0.1834, 0.9383, 0.1169], ["S", "2i", 0.3996, 0.382, 0.0477]], "relaxed_in": "r²SCAN+rVV10", "starting_structure": "an ordered model of a disordered alloy, made by putting other elements into a structure from the Materials Project or the Crystallography Open Database and relaxing it with the learned potential PET-OMat"}, "values": {"formation_energy_with_its_atom_put_in_its_element_eV": 1.64, "the_same_with_no_atom_moved_eV": 1.95, "element_as": "orthorhombic S₈ (space group Fddd)", "change_of_net_moment_muB": 0.0}, "ground_state": {"method": "r²SCAN+rVV10", "program": "dft", "energy_above_hull_meV_per_atom": 3, "magnetic_order": "none"}, "notes_on_the_results": {"notes": ["Of the sites that DFT relaxed, the cheapest is S3.", "Relaxing moves the nearest atoms: 3 Sb by between 0.34 Å inwards and 0.18 Å outwards. The only distance that shortens by 0.4 Å or more, to under 3.6 Å, is Sb–Sb, from 3.88 to 3.17 Å.", "The crystal's gap in r²SCAN+rVV10 is 1.15 eV, and the vacancy leaves no level deep in it, and no free electrons or holes. Its filled levels lie in the valence band or near it, so any electrons that it frees lie that low, which doesn't rule out a deep donor.", "A learned potential (PET-OMat) gave DFT its first guesses, and found no other low minimum by pushing the atoms around this vacancy. From the undistorted crystal, DFT reached the same energy. Also relaxed: S1, 0.03 eV higher (its largest move is Sb's 0.40 Å and its shortest new contact is Sb–Sb at 3.24 Å); S2 from its first guess, 0.12 eV higher (its largest move is Sb's 0.43 Å and its shortest new contact is Sb–Sb at 3.22 Å); S2 from a pushed guess, 0.26 eV higher (its largest move is Sb's 0.37 Å, its shortest new contact is S–Sb at 2.61 Å and its highest filled level lies about 0.6 eV above the valence band)."]}, "run_times": {"this_property": ["The learned potential PET-OMat, relaxations of a supercell with a vacancy (79 atoms, 3 defect positions): 74 s on 16 vCPUs (AMD EPYC).", "r²SCAN+rVV10 relaxation in a fixed cell, 9 runs (8 k-points): from 2.3 min (79 atoms, 6 steps) to 7.0 min (79 atoms, 15 steps) on 16 vCPUs (AMD EPYC), summing to 31 min.", "r²SCAN+rVV10 single point, 22 runs (79 atoms, 8 k-points): from 53 s to 3.5 min (spin-polarised) on 16 vCPUs (AMD EPYC), summing to 44 min.", "r²SCAN+rVV10 single point, 2 runs (40 atoms, 16 k-points): 95 s to 1.8 min each on 4 vCPUs (Intel Xeon).", "Together these used 21 vCPU-hours.", "Its runs, timed or not, include those on the perfect crystal, but not any shared ones behind its element's energy."]}}